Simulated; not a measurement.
{"material": "amorphous SiO₂/largely crystalline HfO₂ with an oxide layer of 75% Ti and 25% V", "family": "dipole layers between amorphous silica and largely crystalline hafnia", "design": {"dopant": "V", "codopant": "Ti", "share": 75}, "added_cations_1e14_per_cm2": {"Ti": 5.44, "V": 1.81}, "method": "Learned potentials made this structure. NEP89 quenched the two films, and PET-MAD relaxed them, and then, with every mass set to 25 u, melted the middle of the stack at 5000 K, held it at 3200 K for 4.5 ps, cooled it to 1400 K in 9 ps and then to 100 K, and relaxed it. r²SCAN at 500 eV (PAW, Γ point, dipole correction) then relaxed it for up to 12 steps, towards 0.12 eV/Å. Atoms tagged 0 stayed where the potentials put them, and those tagged 2 moved as one body. The undoped stacks' and crystalline oxides' values were calculated beforehand in the DFT code, with the same PAW files. A threshold shift is the vacuum step of a blank, which is the same stack with a layer of HfO₂, less this stack's.", "check_against_measurements": "This method missed its check: for six elements, differences between mean shifts were 0.32 V off, where 0.25 was allowed and predicting no change gives 0.44. That supports a large change's direction, and not its size. The other quantities are unchecked. Measured with Ti alone, in other stacks: about +0.25 V for 1 nm of its oxide (Maeng et al., Applied Physics Letters 96, 082905, 2010). No measured shift was compared for V.", "limits": "There is no silicon channel, gate metal or fixed charge, and the layer was put at the interface by hand. The potentials have no explicit long-range electrostatics. PET-MAD's energies favour large dipoles more than r²SCAN's do, so it probably exaggerates differences between layers. The slab's free faces can set its gap. The melt's height is fixed by an assumed volume for each oxide, which the added thickness mostly repeats.", "note": "This is one small glass. Its step scatters from glass to glass by 0.6 to 1.2 V, depending on the layer, so only the mean of many is a prediction. A state's shares are as the DFT code divides it among the atoms, and another division would give other shares.", "zero_of_the_shifts": "The blank only adds HfO₂ to HfO₂, which should shift nothing, yet its vacuum step lies 0.26 ± 0.05 V from that of the stack with no layer, for an unknown cause. So the zero of these shifts is unsure by about that much, and those from the blank were mostly more negative than the measured ones. This layer's mean shift is negative from the blank and positive from the stack with no layer, so the calculation doesn't show which way it moves a threshold.", "threshold_shift_of_all_cells_V": {"mean": -0.18, "standard_error": 0.066, "cells": 126, "mean_from_the_stack_with_no_layer": 0.095}, "r2SCAN": {"vacuum_step_hafnia_less_silica_eV": -1.916, "slab_gap_eV": 2.628, "highest_filled_state_shares": {"O": 0.95, "Si": 0.0, "Hf": 0.04, "Ti": 0.01, "V": 0.0}, "lowest_empty_state_shares": {"O": 0.24, "Si": 0.0, "Hf": 0.03, "Ti": 0.04, "V": 0.69}, "threshold_shift_V": 0.813, "largest_force_left_eV_per_angstrom": 0.081, "dopants": {"Ti": {"effective_coordination_number": 4.13, "oxygen_bond_angstrom": 1.846, "share_of_its_oxygens_on_Si": 0.39, "share_of_its_oxygens_on_Hf": 0.39}, "V": {"effective_coordination_number": 4.21, "oxygen_bond_angstrom": 1.758, "share_of_its_oxygens_on_Si": 0.0, "share_of_its_oxygens_on_Hf": 0.7}}, "Si_O_Si_bridges": 43, "oxygens_on_one_Si": 10, "O_O_bonds": 0}, "structure_from_the_learned_potentials": {"cell_angstrom": [10.5, 10.5, 29.0], "elements": "O Si O Si O O Si Si O Si O Si O O O O Si O O O O Si Si O O O Si O O O O O Si O O O O Si O O O O Si O O Si Si Si O O O Si O O Si O O O O O O Si Si O O O O O Si Si Si Si O O O O O Hf O Hf O Hf O O O O Hf O O O Hf O O O Hf Hf O O O O O Hf O O O Hf O O O O O Hf Hf Hf Hf Hf Hf O O Hf O O O O Hf Hf O Hf O O Hf O Hf O O O O Hf Hf Hf O O O O Ti O V O O O Ti V O O O O O Ti O Ti O O O O O Ti Ti O O", "tags": "1100011110000011101010000110011010101000100101000000110010011111111111001212111211112212122112111112212212221221121221222122121222221111221212111111111111111111111111111", "positions_angstrom": [[2.571, 8.148, 13.273], [6.946, 2.292, 11.139], [5.775, 4.204, 5.482], [0.482, 7.724, 6.125], [7.397, 4.171, 7.492], [2.8, 3.627, 9.887], [5.395, 10.377, 10.911], [2.048, 7.675, 11.845], [6.736, 3.413, 12.266], [7.151, 4.893, 6.045], [1.87, 5.605, 8.36], [2.647, 4.184, 8.371], [4.549, 8.046, 6.383], [10.038, 4.964, 7.357], [6.971, 2.704, 9.582], [4.735, 8.178, 9.98], [5.899, 7.055, 9.777], [0.224, 9.252, 5.581], [7.415, 7.684, 9.736], [6.677, 8.81, 7.496], [5.656, 1.37, 11.499], [1.114, 0.074, 6.033], [10.056, 5.0, 5.725], [2.691, 8.866, 8.286], [0.391, 0.531, 7.402], [1.354, 4.729, 11.776], [2.606, 3.735, 11.498], [0.072, 7.45, 7.701], [1.223, 1.496, 5.252], [10.22, 5.712, 9.874], [0.214, 0.979, 12.241], [8.544, 4.627, 5.221], [3.401, 9.09, 9.703], [0.797, 4.043, 5.245], [2.343, 2.358, 12.253], [3.434, 2.932, 5.536], [6.709, 10.086, 9.9], [5.918, 7.465, 7.014], [4.088, 4.281, 7.635], [10.306, 6.548, 5.243], [3.168, 6.549, 11.45], [8.363, 1.619, 7.587], [0.286, 5.98, 8.381], [9.946, 3.268, 10.913], [2.669, 10.062, 6.087], [5.38, 5.651, 14.728], [9.507, 0.617, 8.209], [7.537, 9.067, 8.842], [5.611, 6.534, 8.306], [2.092, 7.518, 6.073], [8.942, 9.605, 8.314], [4.738, 3.371, 6.439], [8.247, 1.417, 11.541], [10.005, 1.039, 9.674], [7.131, 2.637, 7.976], [1.788, 3.089, 7.498], [9.396, 5.371, 12.436], [5.706, 2.26, 7.209], [6.842, 6.506, 6.077], [5.271, 6.343, 13.26], [2.203, 8.825, 10.732], [9.776, 1.67, 11.126], [4.518, 5.794, 11.951], [5.665, 5.869, 10.812], [3.999, 4.271, 12.167], [8.961, 1.753, 16.0], [4.966, 9.586, 12.304], [4.067, 0.038, 9.95], [1.441, 1.423, 13.226], [10.323, 4.798, 11.234], [1.808, 2.898, 5.861], [3.081, 8.616, 6.721], [4.153, 5.795, 18.055], [2.224, 9.172, 23.775], [0.338, 8.518, 17.356], [5.725, 9.17, 23.771], [5.804, 8.219, 19.781], [0.633, 7.144, 19.762], [9.218, 5.672, 20.17], [3.975, 2.772, 23.337], [7.548, 0.543, 17.891], [4.063, 1.645, 19.644], [4.382, 2.08, 14.629], [6.311, 9.706, 16.095], [3.978, 4.242, 21.946], [7.477, 4.241, 21.955], [5.768, 4.359, 18.548], [2.233, 6.729, 23.72], [9.389, 8.223, 19.614], [0.474, 4.245, 21.959], [7.474, 2.768, 23.342], [4.238, 8.326, 17.852], [5.094, 3.455, 16.849], [9.224, 6.728, 23.727], [4.025, 7.154, 19.631], [0.407, 1.708, 19.661], [2.078, 6.487, 16.808], [7.444, 5.643, 18.282], [2.264, 8.186, 19.786], [2.228, 3.921, 23.767], [7.479, 1.516, 21.756], [5.728, 9.635, 18.153], [3.983, 6.77, 21.761], [0.467, 1.519, 21.761], [9.033, 6.823, 16.48], [5.727, 5.359, 22.243], [0.472, 9.49, 21.961], [7.478, 6.768, 21.764], [8.328, 7.742, 13.952], [3.973, 9.49, 21.954], [9.223, 3.919, 23.775], [7.519, 8.058, 15.772], [2.232, 4.681, 18.119], [3.976, 8.021, 23.348], [9.194, 4.368, 18.537], [0.474, 8.024, 23.355], [9.225, 5.36, 22.251], [2.224, 0.821, 20.046], [5.726, 1.476, 23.707], [7.475, 8.02, 23.351], [3.974, 1.515, 21.755], [9.234, 0.324, 19.984], [7.477, 9.488, 21.957], [5.726, 6.726, 23.721], [9.296, 9.724, 18.193], [0.473, 2.772, 23.345], [0.785, 3.493, 18.93], [5.726, 0.104, 22.238], [0.477, 6.771, 21.769], [9.223, 9.172, 23.779], [2.223, 0.108, 22.244], [5.722, 3.918, 23.768], [7.535, 7.077, 19.646], [3.878, 5.575, 15.288], [5.795, 2.868, 19.941], [7.537, 8.461, 17.954], [2.223, 1.48, 23.712], [9.223, 0.108, 22.245], [7.482, 1.793, 19.599], [2.228, 5.361, 22.245], [0.258, 5.901, 18.139], [9.221, 1.477, 23.718], [2.427, 0.248, 13.734], [5.69, 5.686, 20.161], [0.368, 2.375, 16.313], [4.392, 0.86, 17.715], [0.221, 7.01, 16.568], [9.157, 2.877, 19.964], [3.914, 8.593, 15.309], [0.411, 6.885, 14.811], [3.769, 7.107, 16.389], [7.756, 0.649, 15.948], [6.008, 6.733, 15.784], [2.221, 5.638, 20.003], [6.214, 4.272, 14.654], [3.563, 3.412, 18.972], [0.109, 0.935, 17.779], [5.953, 2.699, 13.818], [5.751, 0.327, 19.956], [3.691, 9.434, 13.714], [7.511, 3.218, 18.137], [0.461, 7.457, 12.019], [10.078, 3.889, 16.665], [6.973, 1.34, 14.521], [8.847, 9.76, 15.966], [9.808, 6.907, 13.335], [3.961, 2.245, 16.397], [0.774, 2.109, 14.543], [2.232, 2.975, 16.679]]}, "structure_after_r2SCAN": {"cell_angstrom": [10.5, 10.5, 29.0], "elements": "O Si O Si O O Si Si O Si O Si O O O O Si O O O O Si Si O O O Si O O O O O Si O O O O Si O O O O Si O O Si Si Si O O O Si O O Si O O O O O O Si Si O O O O O Si Si Si Si O O O O O Hf O Hf O Hf O O O O Hf O O O Hf O O O Hf Hf O O O O O Hf O O O Hf O O O O O Hf Hf Hf Hf Hf Hf O O Hf O O O O Hf Hf O Hf O O Hf O Hf O O O O Hf Hf Hf O O O O Ti O V O O O Ti V O O O O O Ti O Ti O O O O O Ti Ti O O", "tags": "1100011110000011101010000110011010101000100101000000110010011111111111001212111211112212122112111112212212221221121221222122121222221111221212111111111111111111111111111", "positions_angstrom": [[2.76, 8.253, 13.286], [6.955, 2.386, 11.125], [5.775, 4.204, 5.482], [0.482, 7.724, 6.125], [7.397, 4.171, 7.492], [2.876, 3.707, 9.895], [5.44, 10.52, 10.777], [2.158, 7.871, 11.853], [6.758, 3.561, 12.214], [7.151, 4.893, 6.045], [1.87, 5.605, 8.36], [2.647, 4.184, 8.371], [4.549, 8.046, 6.383], [10.038, 4.964, 7.357], [7.058, 2.79, 9.575], [4.764, 8.234, 9.947], [5.9, 7.082, 9.764], [0.224, 9.252, 5.581], [7.417, 7.702, 9.746], [6.677, 8.81, 7.496], [5.626, 1.52, 11.327], [1.114, 0.074, 6.033], [10.056, 5.0, 5.725], [2.691, 8.866, 8.286], [0.391, 0.531, 7.402], [1.373, 4.768, 11.783], [2.673, 3.847, 11.493], [0.072, 7.45, 7.701], [1.223, 1.496, 5.252], [10.235, 5.78, 9.89], [0.224, 1.203, 12.303], [8.544, 4.627, 5.221], [3.461, 9.179, 9.649], [0.797, 4.043, 5.245], [2.479, 2.412, 12.151], [3.434, 2.932, 5.536], [6.769, 10.15, 9.85], [5.918, 7.465, 7.014], [4.088, 4.281, 7.635], [10.306, 6.548, 5.243], [3.148, 6.676, 11.368], [8.363, 1.619, 7.587], [0.286, 5.98, 8.381], [9.877, 3.383, 10.932], [2.669, 10.062, 6.087], [5.668, 6.202, 14.626], [9.507, 0.617, 8.209], [7.537, 9.067, 8.842], [5.611, 6.534, 8.306], [2.092, 7.518, 6.073], [8.942, 9.605, 8.314], [4.738, 3.371, 6.439], [8.233, 1.505, 11.592], [9.97, 1.093, 9.693], [7.131, 2.637, 7.976], [1.788, 3.089, 7.498], [9.507, 5.553, 12.495], [5.706, 2.26, 7.209], [6.842, 6.506, 6.077], [5.261, 6.708, 13.139], [2.336, 9.063, 10.788], [9.755, 1.776, 11.136], [4.5, 5.967, 11.926], [5.644, 5.897, 10.79], [3.989, 4.466, 12.245], [9.364, 2.319, 15.967], [5.027, 9.751, 12.176], [4.159, 0.123, 9.755], [1.533, 1.621, 13.189], [10.34, 4.892, 11.262], [1.808, 2.898, 5.861], [3.081, 8.616, 6.721], [4.627, 6.374, 18.013], [2.708, 9.819, 23.724], [0.74, 9.09, 17.2], [6.208, 9.817, 23.72], [6.256, 8.825, 19.739], [1.105, 7.734, 19.699], [9.69, 6.289, 20.111], [4.459, 3.42, 23.286], [7.994, 1.12, 17.849], [4.54, 2.249, 19.608], [4.694, 2.575, 14.64], [6.718, 10.256, 16.08], [4.461, 4.889, 21.895], [7.961, 4.888, 21.904], [6.224, 4.942, 18.485], [2.717, 7.376, 23.668], [9.878, 8.831, 19.543], [0.958, 4.892, 21.907], [7.958, 3.415, 23.29], [4.695, 8.899, 17.791], [5.613, 3.956, 16.769], [9.708, 7.375, 23.675], [4.483, 7.745, 19.578], [0.877, 2.31, 19.605], [2.504, 7.104, 16.807], [7.887, 6.235, 18.228], [2.726, 8.791, 19.729], [2.712, 4.568, 23.716], [7.963, 2.163, 21.704], [6.168, 10.22, 18.115], [4.467, 7.417, 21.709], [0.951, 2.166, 21.709], [9.405, 7.389, 16.483], [6.211, 6.006, 22.192], [0.956, 10.138, 21.91], [7.962, 7.416, 21.713], [8.668, 8.139, 13.928], [4.457, 10.137, 21.903], [9.707, 4.566, 23.724], [7.914, 8.611, 15.728], [2.684, 5.265, 18.03], [4.46, 8.668, 23.296], [9.648, 4.952, 18.485], [0.958, 8.671, 23.303], [9.709, 6.007, 22.199], [2.697, 1.442, 20.012], [6.21, 2.123, 23.656], [7.959, 8.668, 23.3], [4.458, 2.162, 21.704], [9.71, 0.933, 19.92], [7.961, 10.135, 21.905], [6.21, 7.373, 23.669], [9.76, 10.298, 18.112], [0.957, 3.419, 23.294], [1.261, 4.101, 18.9], [6.21, 0.751, 22.186], [0.961, 7.418, 21.718], [9.707, 9.818, 23.728], [2.707, 0.754, 22.192], [6.206, 4.565, 23.716], [7.995, 7.676, 19.586], [4.263, 6.035, 15.387], [6.258, 3.481, 19.893], [7.986, 9.044, 17.918], [2.707, 2.127, 23.66], [9.707, 0.755, 22.193], [7.952, 2.393, 19.553], [2.712, 6.008, 22.194], [0.683, 6.475, 18.073], [9.705, 2.124, 23.667], [2.438, 0.391, 13.702], [6.166, 6.292, 20.106], [0.774, 2.909, 16.256], [4.824, 1.418, 17.71], [0.595, 7.525, 16.504], [9.63, 3.478, 19.913], [4.229, 9.106, 15.222], [0.728, 7.131, 14.787], [4.188, 7.671, 16.362], [8.166, 1.206, 15.93], [6.327, 7.376, 15.564], [2.697, 6.24, 19.929], [6.628, 4.914, 14.523], [4.038, 3.98, 18.843], [0.574, 1.524, 17.719], [6.272, 3.239, 13.937], [6.228, 0.945, 19.925], [3.783, 9.673, 13.581], [7.974, 3.8, 18.091], [0.571, 7.666, 12.015], [10.514, 4.447, 16.621], [7.327, 1.878, 14.555], [9.247, 10.31, 15.882], [10.016, 7.091, 13.368], [4.368, 2.806, 16.417], [1.094, 2.488, 14.497], [2.64, 3.554, 16.624]]}, "run_times": ["melt and quench of 2 cells with the learned potential PET-MAD, 64 runs (169 atoms): 1,965 to 6,290 s each on 4 vCPUs (AMD EPYC, Intel Xeon).", "r²SCAN relaxation, 128 runs (169 atoms): 113 to 1,026 s each on 16 vCPUs (AMD EPYC, Intel Xeon).", "HSE06 single point, 4 runs (169 atoms): 698 to 1,092 s each on 16 vCPUs (AMD EPYC, Intel Xeon)."]}